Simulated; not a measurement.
{"formula": "La4BiSb2", "space_group": "I-42d", "property": "electric field gradients and quadrupole couplings", "method": {"name": "r²SCAN+rVV10", "program": "dft", "known_error": "In our tests on 74 crystals, none a known magnet or with a U, 83 quadrupole couplings lay typically 10% from the measured ones, but small ones can be far off, and in four salts with nearly degenerate d orbitals Fe's Mössbauer splittings were mostly 1.6 to 3 times too large."}, "notes": ["The gradients are for atoms at rest. Vzz is the tensor's principal value of largest size. A coupling is the size of eQVzz/h, for the isotope's tabulated quadrupole moment Q (Stone, IAEA, INDC(NDS)-0833, 2021, and for Bi arXiv:2503.19488). The gradients are calculated with harder PAW data than usual, which can change the gradients at elements other than Bi by about a tenth.", "Spin–orbit coupling is left out, which can move the gradients at and beside Bi and Sb. In our tests it moved some heavy elements' by next to nothing, and Bi's in Bi₂Se₃ by over half.", "The gradients are those of the magnetic state, whose order, uneven filling of the orbitals or slight distortion can give a site a gradient or an asymmetry that the structure's symmetry forbids. Where it makes a site's atoms differ, the largest is given. An NQR line leaves out the hyperfine field of that order, which would split it."], "caution": "Some of these results are doubtful; see the notes after them.", "values": {"sites": {"La": {"Vzz_1e21_V_per_m2": -4.66, "asymmetry": 0.32, "isotope": "139La", "quadrupole_coupling_size_MHz": 23.2, "highest_NQR_line_MHz": 4.92}, "Bi": {"Vzz_1e21_V_per_m2": 13.7, "asymmetry": 0.0, "Vzz_axis": "along c", "isotope": "209Bi", "quadrupole_coupling_size_MHz": 140, "highest_NQR_line_MHz": 23.4}, "Sb": {"Vzz_1e21_V_per_m2": 7.63, "asymmetry": 0.25, "isotope": "121Sb", "quadrupole_coupling_size_MHz": 100, "highest_NQR_line_MHz": 29.7}}}, "structure": {"cell": {"a": 9.748, "c": 9.721}, "sites": [["La", "16e", 0.0706, 0.1762, 0.308], ["Bi", "4a", 0, 0, 0], ["Sb", "8d", 0.3718, 0.25, 0.125]], "relaxed_in": "r²SCAN+rVV10", "starting_structure": "a calculated one from the Alexandria database"}, "ground_state": {"method": "r²SCAN+rVV10", "program": "dft", "energy_above_hull_meV_per_atom": 10, "magnetic_order": "ferromagnetic", "kind_of_order_is_decided_in_this_method": false}, "notes_on_the_results": {"notes": ["By Löwdin's projections, Bi's p orbital along the axis of Vzz holds 1.25 electrons, and the two across it 1.26 each on average. These counts move charge from anions to cations, so they compare only between sites with like neighbours, and to about 0.03 electron. In our tests an imbalance of under 0.2 electron followed the gradient poorly.", "At La and Sb, a coarser mesh of k-points may change the gradient by up to a quarter, or by 0.04 × 10²¹ V/m² where it is small.", "The remaining notes are on the crystal's structure and ground state.", "The magnetic order is undecided, since the lowest states are too close to rank with confidence. DFT often gives a metal weak moments that the real one lacks, so this one's may not be real."]}, "run_times": {"this_property": ["r²SCAN+rVV10 single point with electric field gradients, 2 runs (14 atoms, spin-polarised, 800 eV cutoff): 3.9 min (192 k-points) and 5.9 min (8×8×8 k-mesh) on 16 vCPUs (AMD EPYC).", "r²SCAN+rVV10 single point (14 atoms, 192 k-points, spin-polarised): 2.3 min on 16 vCPUs (AMD EPYC).", "Together these used 3.2 vCPU-hours."]}}